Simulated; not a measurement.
{"formula": "Y6IrTe5", "space_group": "C2/m", "property": "magnetic moments under pressure", "method": {"name": "r²SCAN+rVV10, from cells of slightly less and more volume with the shape and atoms relaxed, at 0 K", "program": "dft", "known_error": "In our tests of r²SCAN on three strongly magnetic metals, the net moment's fall with pressure was within 12% of the measured one in two of them, but three times too small in YFe₂, and in 29 crystals whose d ln m/d ln V was 1 or more, another meta-GGA found no magnetic order in half, and typically differed by a factor of two in the rest."}, "notes": ["The values leave out spin–orbit coupling."], "caution": "The crystal's structure or ground state is in some doubt; see the notes after the results.", "values": {"log_moment_slope_with_log_volume": 1.52, "hydrostatic_bulk_modulus_GPa": 54.5}, "structure": {"cell": {"a": 7.566, "b": 13.061, "c": 7.513, "beta": 109.52}, "sites": [["Y", "4i", 0.2156, 0, 0.7699], ["Y", "8j", 0.2197, 0.1475, 0.2219], ["Ir", "2a", 0, 0, 0], ["Te", "2d", 0, 0.5, 0.5], ["Te", "4g", 0, 0.3359, 0], ["Te", "4h", 0, 0.1796, 0.5]], "relaxed_in": "r²SCAN+rVV10", "starting_structure": "a guess, made by putting other elements into another crystal's structure, and relaxing or resizing it with learned potentials"}, "ground_state": {"method": "r²SCAN+rVV10", "program": "dft", "energy_above_hull_meV_per_atom": 0, "magnetic_order": "ferromagnetic", "kind_of_order_is_decided_in_this_method": false}, "notes_on_the_results": {"notes": ["With 2% less and more volume (steps of 0.02 in ln V), and the shape and atoms relaxed, in the same magnetic order, the pressure changes by +1.14 and −1.04 GPa, which is a bulk modulus of 54.5 GPa. Each 1% of volume changes a by 0.33%, b by 0.35% and c by 0.34%, and the angles too.", "The integral of the spin density's size, which is 0.09 μB per atom, changes by −3.67% when squeezed and by +2.41% when stretched, so d ln m/d ln V is 1.52. The net moment changes by −0.033 and +0.022 μB per formula unit.", "The remaining notes are on the crystal's structure and ground state.", "The magnetic order is undecided, since the lowest states are too close to rank with confidence. DFT often gives a metal weak moments that the real one lacks, so this one's may not be real."]}, "run_times": {"this_property": ["r²SCAN+rVV10 relaxation in a fixed cell, 7 runs (12 atoms, 294 k-points, spin-polarised): from 68 s (1 step) to 3.3 min (4 steps) on 16 vCPUs (Intel Xeon), summing to 16 min."]}}